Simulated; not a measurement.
{"property": "how strain changes a hop's barrier", "host": "polar orthorhombic HfO2", "formula": "HfO2", "defect": "an interstitial Li", "symbol": "Li_i", "method": "Plane-wave PAW DFT, in a supercell of 144 sites with one k-point away from Γ, Gaussian smearing of 0.01 eV and no symmetry, at 0 K and without vibrations, dispersion or spin–orbit coupling. The starts are the lowest form and the highest saddle of the lowest path for long-range travel that a search with elastic bands had found in r²SCAN, without strain and with an older build. r²SCAN relaxed the atoms to 0.005 eV/Å without strain, and to 0.01 at each strain of the series. The saddle, to twice those forces, came from a minimum-mode search that tested its curvature and order once but not its ends, and was mostly followed by relaxations across that mode and our own Newton steps along it. HSE06 and PBEsol each moved the atoms again, without strain. Each method has its own lattice and elastic constants, and its cutoff's middle is 570 eV in r²SCAN, 510 eV in HSE06 and 510 eV in PBEsol. Each relaxed cell was searched for lower electronic states. A strained one starts from the unstrained structure and magnetic order, so another form may come lower under strain. Dipoles come from the stress less the perfect supercell's, averaged over the defect's own symmetry. Charged formation energies have Kumagai and Oba's correction, with r²SCAN's static permittivity and its slope in the strain. Their dipoles take the band edge's own slope, in place of the program's estimated offset. A barrier is a plain difference of energies.", "known_error": "This kind missed its check against measurements. The main methods missed five measured migration volumes, all small, by 93% of their mean size on average. Only one was in a host with a gap, germanium, where r²SCAN has the right sign but over twice the size. No saddle's anisotropy was checked. A migration volume can depend on the supercell's size, mostly in oxides and Ge. In r²SCAN a larger supercell changed 13 of 77 migration volumes by over 10% and 0.5 Å³, with a median of 19% among those. Ten of them were among the 32 in oxides, and two among the five in Ge.", "definitions": "Strain and stress are positive in tension. The conventional cell's a lies along x and its b in the plane of x and y, and tensors are listed as xx, yy, zz, yz, xz and xy. The elastic dipole is minus the formation energy's slope in the strain, with the atoms' chemical potentials fixed. The relaxation volume is that energy's slope in the pressure, where 1 Å³ is 6.24 meV/GPa. It's the crystal's change of volume at a fixed number of sites. An atom's listed neighbours are only its nearest, and may leave out bonds that are over about a tenth longer. A charged defect's values depend on where its electrons go, and have the Fermi level tied to the valence band's top unless they name the conduction band. Where a strain splits either edge, dipoles and slopes take its mean. The barrier is the saddle's energy over the lowest form's, which needn't lie beside it, and leaves out the defect's formation. The migration dipole is the saddle's less the mean over the lowest form's orientations, and a positive migration volume means that pressure raises the barrier. Under biaxial strain the crystal is a film on the named plane with a free face, and under uniaxial stress a bar along the named direction with free sides, both by linear elasticity.", "notes": ["This charge needn't be the stable one at a given Fermi level.", "Without strain, one such path runs only along one line, or any equivalent one, and the search found none as low that spreads further."], "host_crystal": {"space_group": "Pca2_1", "a_b_c_Å": {"r²SCAN": [5.246, 5.03, 5.059], "HSE06": [5.245, 5.034, 5.061], "PBEsol": [5.228, 5.018, 5.042]}, "volume_per_atom_Å3": {"r²SCAN": 11.12, "HSE06": 11.14, "PBEsol": 11.02}, "bulk_modulus_GPa": {"r²SCAN": 223, "HSE06": 222, "PBEsol": 222}, "elastic_constants_in_r²SCAN_GPa": {"C11": 391, "C12": 149, "C13": 112, "C22": 419, "C23": 134, "C33": 411, "C44": 98, "C55": 94, "C66": 138}, "band_gap_eV": {"r²SCAN": 4.94, "HSE06": 6.09, "PBEsol": 4.34}, "gap_under_pressure_meV_per_GPa": {"r²SCAN": 11.1, "HSE06": 8.8, "PBEsol": 11.4}}, "lowest_form": {"charge": 1, "net_spin_μB": 0, "structure_in_r²SCAN": {"point_group_within_0.1_Å": "1", "in_words": "One Li lies between the sites, with 5 O at 1.75 to 2.10 Å and 2 Hf at 2.40 to 2.54 Å.", "nearest_atoms_Å": ["Li 0.00 0.00 0.00", "O 1.35 0.73 -0.84", "O -0.83 -1.26 1.15", "O -0.58 -1.27 -1.33", "O -1.28 1.31 -0.75", "O -0.06 1.31 1.64", "Hf -2.38 -0.34 -0.10", "Hf 0.47 2.49 -0.12"]}, "Bader_charges_and_volumes_in_r²SCAN": "Li +0.86 e and 2.4 Å³; the perfect host's Hf +2.74 e and 9.8 Å³; the perfect host's O -1.37 e and 11.8 Å³", "elastic_dipole_eV": {"r²SCAN": [11.2, 3.4, 4.6, 0.4, 0.9, 1.4], "HSE06": [11.4, 3.2, 4.6, 0.5, 0.9, 1.3], "PBEsol": [10.4, 3.3, 4.4, 0.2, 0.9, 1.4]}, "relaxation_volume_Å3": {"r²SCAN": 4.7, "HSE06": 4.9, "PBEsol": 4.4}, "relaxation_volume_with_the_Fermi_level_at_the_conduction_band_Å3": {"r²SCAN": 6.5, "HSE06": 6.3, "PBEsol": 6.2}}, "saddle": {"charge": 1, "net_spin_μB": 0, "structure_in_r²SCAN": {"point_group_within_0.1_Å": "1", "in_words": "One Li lies between the sites, with 3 O at 1.65 to 1.70 Å and 1 Hf at 2.27 Å.", "nearest_atoms_Å": ["Li 0.00 0.00 0.00", "O -1.15 1.08 0.47", "O 1.62 0.37 0.29", "O -0.31 -1.64 -0.32", "Hf 1.21 -0.82 -1.74"]}, "Bader_charges_and_volumes_in_r²SCAN": "Li +0.84 e and 2.2 Å³", "elastic_dipole_eV": {"r²SCAN": [11.7, 3.0, 4.7, 5.2, -3.6, 0.3], "HSE06": [11.8, 2.9, 4.9, 5.2, -3.9, 0.2], "PBEsol": [11.4, 3.0, 4.0, 4.9, -3.2, 0.5]}, "relaxation_volume_Å3": {"r²SCAN": 4.8, "HSE06": 5.0, "PBEsol": 4.5}, "relaxation_volume_with_the_Fermi_level_at_the_conduction_band_Å3": {"r²SCAN": 6.6, "HSE06": 6.4, "PBEsol": 6.3}}, "hop": {"largest_moves_between_its_ends": "Li by (-1.4, 0.0, -2.5) Å", "barrier_eV": {"r²SCAN": 1.16, "HSE06": 1.17, "PBEsol": 1.13}, "migration_dipole_eV": {"r²SCAN": [0.5, -0.4, 0.1, 5.2, -3.6, 0.3], "HSE06": [0.5, -0.3, 0.2, 5.2, -3.9, 0.2], "PBEsol": [1.0, -0.3, -0.3, 4.9, -3.2, 0.5]}, "migration_volume_Å3": {"r²SCAN": 0.1, "HSE06": 0.1, "PBEsol": 0.1}, "slopes_of_the_barrier": {"meV_per_%_of_biaxial_strain": {"(0 0 1)": {"r²SCAN": 0, "HSE06": 0, "PBEsol": -9}}, "meV_per_%_of_strain_under_uniaxial_stress": {"[1 0 0]": {"r²SCAN": -6, "HSE06": -5, "PBEsol": -12}}}, "classical_rates_with_an_assumed_prefactor_of_1e13_per_s": {"at_400_°C": {"log10_of_hops_per_s": {"r²SCAN": 4.3, "HSE06": 4.2, "PBEsol": 4.5}, "factor_at_1_GPa_of_pressure": {"r²SCAN": 0.99, "HSE06": 0.99, "PBEsol": 0.99}, "range_of_the_methods_in_decades": 0.3}}}, "agreement_of_the_methods": "Each of the defect's volumes and slopes has 3 methods. Of the 6 that aren't close to zero, they agree on every sign, and their range is a median 10% of the largest size.", "series_in_r²SCAN": {"hydrostatic_pressure": {"volume_change_%": [-1.5, 0.0, 1.5], "pressure_GPa": [3.49, 0.0, -3.19], "lowest_form": {"mean_distance_from_Li_to_its_3_nearest_O_Å": [1.848, 1.859, 1.872]}, "saddle": {"mean_distance_from_Li_to_its_3_nearest_O_Å": [1.67, 1.678, 1.689]}, "barrier_eV": [1.157, 1.156, 1.155]}, "biaxial_strain_on_(0 0 1)": {"strain_%": [-2.0, -1.0, 0.0, 1.0, 2.0], "stress_GPa": [-10.48, -5.03, 0.0, 4.53, 8.4], "volume_change_per_unit_strain": 1.4, "lowest_form": {"mean_distance_from_Li_to_its_3_nearest_O_Å": [1.838, 1.848, 1.859, 1.872, 1.89]}, "saddle": {"mean_distance_from_Li_to_its_3_nearest_O_Å": [1.65, 1.664, 1.678, 1.695, 1.714]}, "barrier_eV": [1.158, 1.157, 1.156, 1.158, 1.173]}, "uniaxial_stress_along_[1 0 0]": {"strain_%": [-1.0, 0.0, 1.0], "stress_GPa": [-3.38, 0.0, 3.15], "volume_change_per_unit_strain": 0.52, "lowest_form": {"mean_distance_from_Li_to_its_3_nearest_O_Å": [1.858, 1.859, 1.861]}, "saddle": {"mean_distance_from_Li_to_its_3_nearest_O_Å": [1.673, 1.678, 1.685]}, "barrier_eV": [1.163, 1.156, 1.152]}}, "run_times": ["r²SCAN relaxation and search for lower states of the perfect supercell, in the DFT code (144 atoms): 171 s on 16 vCPUs (AMD EPYC).", "r²SCAN relaxation and search for lower states, in the DFT code (145 atoms): 151 s on 16 vCPUs (AMD EPYC).", "r²SCAN relaxations and searches for lower states under strain of the perfect supercell, in the DFT code, 3 runs (144 atoms): 252 to 462 s each on 16 vCPUs (AMD EPYC).", "r²SCAN relaxations and searches for lower states under strain, in the DFT code (145 atoms): 1,339 s on 16 vCPUs (AMD EPYC).", "r²SCAN saddle search and search for lower states, in the DFT code (145 atoms): 418 s on 16 vCPUs (AMD EPYC).", "r²SCAN saddle searches and searches for lower states under strain, in the DFT code (145 atoms): 1,501 s on 16 vCPUs (AMD EPYC).", "HSE06 relaxation and search for lower states of the perfect supercell, in the DFT code (144 atoms): 43 s on one H200.", "HSE06 relaxation and search for lower states, in the DFT code (145 atoms): 37 s on one H200.", "HSE06 saddle search and search for lower states, in the DFT code (145 atoms): 48 s on one H200.", "PBEsol relaxation and search for lower states of the perfect supercell, in the DFT code (144 atoms): 105 s on 8 vCPUs (AMD EPYC).", "PBEsol relaxation and search for lower states, in the DFT code (145 atoms): 182 s on 8 vCPUs (AMD EPYC).", "PBEsol saddle search and search for lower states, in the DFT code (145 atoms): 174 s on 8 vCPUs (AMD EPYC)."]}